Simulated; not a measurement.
{"formula": "Fe2PdAl3", "space_group": "P4/mmm", "property": "magnetic moments under pressure", "method": {"name": "r²SCAN, from cells of slightly less and more volume with the shape and atoms relaxed, at 0 K", "program": "dft", "known_error": "In our tests of r²SCAN on three strongly magnetic metals, the net moment's fall with pressure was within 12% of the measured one in two of them, but three times too small in YFe₂, and in 29 crystals whose d ln m/d ln V was 1 or more, another meta-GGA found no magnetic order in half, and typically differed by a factor of two in the rest."}, "notes": ["The remaining notes are on the crystal's structure and ground state.", "r²SCAN puts the magnetic metals Cr, Fe and Co too low in energy beside many of their compounds, so one that has been made can seem unstable, most of all where that element is among its competing phases.", "r²SCAN can give a metal moments that are too large, or that the real one lacks, and can choose the wrong order."], "caution": "Some of these results are doubtful; see the notes after them.", "values": {"log_moment_slope_with_log_volume": 2.77, "hydrostatic_bulk_modulus_GPa": 126}, "structure": {"cell": {"a": 2.971, "c": 8.757}, "sites": [["Fe", "2g", 0, 0, 0.3429], ["Pd", "1a", 0, 0, 0], ["Al", "1d", 0.5, 0.5, 0.5], ["Al", "2h", 0.5, 0.5, 0.1839]], "relaxed_in": "r²SCAN", "starting_structure": "a calculated one from the Alexandria database"}, "ground_state": {"method": "r²SCAN", "program": "dft", "energy_above_hull_meV_per_atom": 49, "magnetic_order": "antiferromagnetic"}, "notes_on_the_results": {"notes": ["Those differ slightly, which adds to the error of any difference between the runs, and can by itself fail a check.", "With 2% less and more volume (steps of 0.02 in ln V), and the shape and atoms relaxed, in the same magnetic order, the pressure changes by +2.69 and −2.33 GPa, which is a bulk modulus of 126 GPa. Each 1% of volume changes a by 0.45% and c by 0.10%.", "The integral of the spin density's size, which is 0.74 μB per atom, changes by −5.60% when squeezed and by +5.50% when stretched, so d ln m/d ln V is 2.77.", "Its elastic constants didn't settle whether the structure is mechanically stable, and these results are for it with its symmetry kept."]}, "run_times": {"this_property": ["r²SCAN relaxation in a fixed cell (12 atoms, 576 k-points, spin-polarised, 3 steps): 39 s on 16 vCPUs (Intel Xeon).", "r²SCAN relaxation in a fixed cell, 6 runs (12 atoms, 576 k-points, spin-polarised): from 16 s (1 step) to 35 s (3 steps) on 16 vCPUs (Intel Xeon), summing to 2.5 min.", "Together these used 51 vCPU-minutes."]}}